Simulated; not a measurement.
{"material": "amorphous Zn₅₃Hf₁₇Sn₁₆In₁₄ oxide", "family": "amorphous oxide semiconductors", "design": {"base": "Zn", "second": "In", "second_percent": 14, "third": "Hf", "third_percent": 17, "fourth": "Sn", "fourth_percent": 16}, "nominal_atomic_percent": {"Hf": 7.08, "In": 5.83, "O": 58.33, "Sn": 6.67, "Zn": 22.08}, "method": "The learned potential PET-MAD-S 1.6 cooled 6 melts of about 101 atoms (starting temperature 2700 to 2900 K) at 59 to 63 K/ps, with its pressure corrected to DFT's, to 45% of their starting temperature, and then to 300 K in a few ps. r²SCAN+rVV10 then relaxed each glass's atoms and volume at 0 K. Springs kept the hot anions from pairing. So fast a quench leaves more disorder than a real glass has, and the composition may really crystallise or unmix. VASP then calculated the cells in r²SCAN+rVV10 at one k-point, without spin. A cell counts as relaxed if no force is over 0.15 eV/Å. A learned potential proposes how the ions follow a strain or a field, and directions in which it slides are pinned. That can leave one cell's modulus a fifth too high. The moduli are Voigt's averages, an upper bound. Neighbours are counted within 1.32 times the cation's usual distance to its three nearest anions, and their means are over the cations. The mean bond length averages each kind of bond's median. The formation energy is from the elements' crystals and molecules, whose runs had their own cutoff and k-meshes, with no correction. The electrons' responses are plain r²SCAN's. ε∞ is from our DFT code, by perturbation theory on a 3×3×3 mesh, with the cells as VASP had relaxed them. The ions' part of κ is VASP's, with Born charges from a finite field at one k-point. The spectrum is VASP's, of independent electrons on a 3×3×3 mesh, with the empty bands raised by HSE06's shift. Tauc's line is fitted where α is 30,000 to 200,000 per cm, and no gap is given where it ends well below the cells' lowest transitions. The index is at 633 nm, from our DFT code's ε∞, with that spectrum's dispersion.", "check_against_measurements": {"summary": "Against measurements on dense films and bulk glasses of oxides and oxynitrides, this method's mean error, and its root-mean-square error in a change, were: density 1% low and 5% (45 cases); Young's modulus 18% low and 21% (29 cases); index 1% high and 3% (34 cases); dielectric constant κ 3% low and 37% (76 cases); Tauc gap 13% low and 23% (31 cases, and 1 with no value). Over amorphous materials of all sorts, they were 1% high and 2% for 50 bond lengths, and 1% high and 13% for 53 coordination numbers. No formation energy or thermal conductivity was compared. Those cases had ε∞ from VASP's finite field at one k-point, so the index and κ with our DFT code's ε∞ haven't been compared with measurements.", "properties": {"density": {"bar": "met", "least_change_taken_as_resolved": "12%"}, "Young's modulus": {"bar": "missed, with an error in a change of 21% (23% among films), against a bar of 11% and 64% for predicting no change", "least_change_taken_as_resolved": "26%"}, "refractive index": {"bar": "missed, with an error in a change of 4.1% among films, against a bar of 3.5% and 19% for predicting no change", "least_change_taken_as_resolved": "7%"}, "dielectric constant κ": {"bar": "missed, with an error in a change of 37% (45% among films), against a bar of 15% and 90% for predicting no change", "least_change_taken_as_resolved": "57%"}, "mean bond length": {"bar": "missed, with an error in a change of 2.7% among films, against a bar of 2% and 22% for predicting no change", "least_change_taken_as_resolved": "4%"}, "mean coordination number": {"bar": "missed, with an error in a change of 13% (15% among films), against a bar of 10% and 69% for predicting no change", "least_change_taken_as_resolved": "17%"}}}, "density_g_per_cm3": {"mean": 6.956, "standard_error": 0.046, "cells": 6}, "youngs_modulus_gpa": {"mean": 121.974, "standard_error": 4.499, "cells": 6}, "refractive_index": {"mean": 2.11, "standard_error": 0.009, "cells": 4}, "static_dielectric_constant": {"mean": 16.327, "standard_error": 0.465, "cells": 4}, "mean_coordination": {"mean": 5.158, "standard_error": 0.047, "cells": 6}, "mean_bond_length_angstrom": {"mean": 2.062, "standard_error": 0.004, "cells": 6}, "formation_energy_ev_per_atom": {"mean": -2.102, "standard_error": 0.011, "cells": 6}, "reuss_lower_bound_on_youngs_modulus_gpa": 114.41, "neighbours": {"Hf": {"O": {"number": 6.163, "median_distance_angstrom": 2.101}}, "In": {"O": {"number": 5.833, "median_distance_angstrom": 2.172}}, "O": {"Hf": {"number": 0.749, "median_distance_angstrom": 2.101}, "In": {"number": 0.593, "median_distance_angstrom": 2.172}, "Sn": {"number": 0.653, "median_distance_angstrom": 2.064}, "Zn": {"number": 1.692, "median_distance_angstrom": 2.006}}, "Sn": {"O": {"number": 5.775, "median_distance_angstrom": 2.064}}, "Zn": {"O": {"number": 4.47, "median_distance_angstrom": 2.006}}}, "notes_on_the_results": {"remarks": ["HSE06's highest filled and lowest empty levels at Γ, which may be a defect's, lie 2.76, 2.86, 3.04, 2.81 eV apart in the cells. It puts the six levels on each side of the gap 1.20 eV further apart, on average, than r²SCAN does.", "No Tauc gap is given, since the fitted line ends below the cells' lowest transitions.", "The cells' own indices are 2.100, 2.114, 2.092, 2.134, and those cells' mean density is 6.936 g/cm³."]}, "run_times": ["r²SCAN response to a field in our DFT code, 4 runs (98 to 103 atoms): 32 to 42 s each on one H100."]}